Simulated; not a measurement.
{"formula": "Ta2Ni2Ga", "space_group": "Cmmm", "property": "relaxed structure and formation energy", "method": {"name": "r²SCAN", "program": "dft", "known_error": "On alloys and other crystals with few anions or none in our tests, it missed measured formation enthalpies by 0.05 eV per atom and volumes by 1.5% on average. Its competing phases and elements may have used any of our builds. Put on one zero, their energies agreed within 0.13 meV per atom in nine of ten, but about one magnetic run in fifty ended in another state."}, "notes": ["A learned potential took the relaxation's first steps, and DFT finished it. No distortion of lower symmetry was looked for, except any that an order of spins or orbitals brings, so the crystal may be unstable against one.", "The values with spin–orbit coupling rest on a further run, with no atom moved. All the others leave it out.", "The hull is built from a list of measured and predicted phases of these elements, in the same method. Most of those were relaxed by a learned potential and then loosely by DFT, which in a few left the potential's cell as it was.", "In our tests the cohesive energies of 22 transition metals missed by 0.4 eV per atom on average, and a compound carries its elements' errors in proportion.", "The states at the Fermi level are averaged over about 0.1 eV.", "The formation energy is relative to bcc Ta, ferromagnetic fcc Ni and α-Ga.", "Our list of phases has no other structure of this formula, so none was compared."], "values": {"formation_energy_eV_per_atom": -0.277, "energy_above_hull_meV_per_atom": 83, "cohesive_energy_eV_per_atom": 5.89, "band_gap_eV": 0.0, "states_at_fermi_level_per_eV_per_atom": 0.57, "unenhanced_sommerfeld_coefficient_mJ_per_K2_per_mol_of_atoms": 1.34, "density_g_per_cm3": 12.95, "volume_Å3_per_atom": 14.08, "magnetic_order": "none", "formation_energy_with_spin_orbit_eV_per_atom": -0.277, "band_gap_with_spin_orbit_eV": 0.0, "states_at_fermi_level_with_spin_orbit_per_eV_per_atom": 0.56, "dimensions_of_bonding": 3, "is_polar": false, "nearest_neighbours_Å": {"Ni–Ga": 2.44, "Ni–Ni": 2.44, "Ta–Ni": 2.64}, "neighbours": {"Ta": "6 Ni at 2.64 Å, 3 Ta (2 at 2.77 and 1 at 3.03 Å) and 4 Ga at 2.90 Å", "Ni": "4 Ni (2 at 2.44 and 2 at 2.77 Å), 1 Ga at 2.44 Å and 6 Ta at 2.64 Å", "Ga": "2 Ni at 2.44 Å (180° apart), 2 Ga at 2.77 Å and 8 Ta at 2.90 Å [cuboctahedron]"}, "lowest_mixture_of_other_formulas": [{"formula": "Ni2TaGa", "space_group": "P6_3/mmc", "share_of_atoms": 0.622, "formation_energy_eV_per_atom": -0.405, "structure_is_from": "Alexandria"}, {"formula": "Ta2Ni", "space_group": "I4/mcm", "share_of_atoms": 0.267, "formation_energy_eV_per_atom": -0.253, "structure_is_from": "the Materials Project"}, {"formula": "Ta3Ga2", "space_group": "P4/mbm", "share_of_atoms": 0.111, "formation_energy_eV_per_atom": -0.364, "structure_is_from": "the Materials Project"}], "energy_above_that_mixture_meV_per_atom": 83}, "structure": {"cell": {"a": 4.088, "b": 12.415, "c": 2.774}, "sites": [["Ta", "4i", 0, 0.1222, 0], ["Ni", "4j", 0, 0.3035, 0.5], ["Ga", "2c", 0.5, 0, 0.5]], "relaxed_in": "r²SCAN", "before_relaxation": {"source": "a calculated one from the Alexandria database", "space_group": "Cmmm", "cell": {"a": 4.134, "b": 12.548, "c": 2.787}, "sites": [["Ta", "4i", 0, 0.1217, 0], ["Ni", "4j", 0, 0.3034, 0.5], ["Ga", "2c", 0.5, 0, 0.5]]}}, "notes_on_the_results": {"notes": ["The Ni₂TaGa in the mixture lies 37 meV per atom below a measured form, which is in space group Fm-3m (COD 1522471).", "No lower state came from starting with parallel or opposed spins."]}, "run_times": {"relaxation_and_ground_state": ["The learned potential PET-OMat, first guess at the structure, which DFT may not use (5 atoms): 13 s on 4 vCPUs (AMD EPYC).", "r²SCAN single point, 13 runs: from 5 s (5 atoms, 432 k-points, light settings) to 27 s (10 atoms, 216 k-points, spin-polarised, light settings) on 4 vCPUs (AMD EPYC), summing to 2.9 min.", "r²SCAN relaxation (5 atoms, 486 k-points, 5 steps): 14 s on 4 vCPUs (AMD EPYC).", "r²SCAN single point with band energies (5 atoms, 640 k-points, bands at 472 k-points): 18 s on 4 vCPUs (AMD EPYC).", "r²SCAN single point with density of states (5 atoms, 288 k-points, 2,304-point k-mesh for the density of states): 8 s on 4 vCPUs (AMD EPYC).", "r²SCAN+SOC single point with density of states (5 atoms, 288 k-points, 2,304-point k-mesh for the density of states): 16 s on 16 vCPUs (AMD EPYC).", "Together these used 19 vCPU-minutes."]}}